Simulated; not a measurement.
{"formula": "Ba8PdAg2Au", "space_group": "P2/m", "property": "electric field gradients and quadrupole couplings", "method": {"name": "r²SCAN", "program": "our DFT code", "known_error": "These runs use's own PAW data, which differ from the ground state's."}, "notes": ["The gradients are for atoms at rest. Vzz is the tensor's principal value of largest size. A coupling is the size of eQVzz/h, for the isotope's tabulated quadrupole moment Q (Stone, IAEA, INDC(NDS)-0833, 2021). A site's number counts its element's sites in the structure's order.", "Spin–orbit coupling is left out, which can move the gradients at and beside Au. In our tests it moved some heavy elements' by next to nothing, and Bi's in Bi₂Se₃ by over half.", "At Ba1, Ba2, Ba3, Pd and Ag, a coarser mesh of k-points may change the gradient by up to a quarter, or by 0.04 × 10²¹ V/m² where it is small."], "caution": "Some of these results are doubtful; see the notes after them.", "structure": {"cell": {"a": 7.731, "b": 9.671, "c": 7.935, "beta": 90.05}, "sites": [["Ba", "2m", 0.2624, 0, 0.6884], ["Ba", "2n", 0.2705, 0.5, 0.681], ["Ba", "4o", 0.2187, 0.243, 0.1723], ["Pd", "1a", 0, 0, 0], ["Ag", "2l", 0.5, 0.2466, 0.5], ["Au", "1b", 0, 0.5, 0]], "relaxed_in": "r²SCAN", "starting_structure": "a calculated one from the Alexandria database"}, "values": {"sites": {"Ba1": {"Vzz_1e21_V_per_m2": -5.53, "asymmetry": 0.96, "isotope": "137Ba", "quadrupole_coupling_size_MHz": 31.5, "highest_NQR_line_MHz": 18.0}, "Ba2": {"Vzz_1e21_V_per_m2": 5.42, "asymmetry": 0.63, "isotope": "137Ba", "quadrupole_coupling_size_MHz": 30.9, "highest_NQR_line_MHz": 16.5}, "Ba3": {"Vzz_1e21_V_per_m2": 5.89, "asymmetry": 0.44, "isotope": "137Ba", "quadrupole_coupling_size_MHz": 33.6, "highest_NQR_line_MHz": 17.3}, "Pd": {"Vzz_1e21_V_per_m2": 1.07, "asymmetry": 0.96, "isotope": "105Pd", "quadrupole_coupling_size_MHz": 17.1, "highest_NQR_line_MHz": 4.55}, "Ag": {"Vzz_1e21_V_per_m2": -1.63, "asymmetry": 0.97}, "Au": {"Vzz_1e21_V_per_m2": 4.08, "asymmetry": 0.54, "Vzz_axis": "along b", "isotope": "197Au", "quadrupole_coupling_size_MHz": 53.9, "highest_NQR_line_MHz": 28.2}}}, "ground_state": {"method": "r²SCAN", "program": "our DFT code", "energy_above_hull_meV_per_atom": 29, "magnetic_order": "none", "kind_of_order_is_decided_in_this_method": false}, "notes_on_the_results": {"notes": ["By Löwdin's projections in our DFT code, Au's d orbitals hold 9.70 electrons, and dxy + dx²−y² − (dxz + dyz)/2 − dz² is 0.00, with z along the axis of Vzz. These counts move charge from anions to cations, so they compare only between sites with like neighbours, and to about 0.03 electron. A positive imbalance makes Vzz more positive, but uneven p orbitals, which aren't counted, often outweigh it.", "The gradient at Pd is what is left of large parts that cancel. In our repeats of gradients over 0.3 × 10²¹ V/m² that passed our other checks, our DFT code's and VASP's sizes differed by over a quarter at 3 of 36 sites of Pd.", "The gradient at Au is less sure than the known error says. Those of linear gold(I) were 11 to 38% too small, and those of square-planar gold(III) up to 1.9 mm/s off, most of all where the measured one is near zero.", "Where the asymmetry is near 1, Vzz's sign and axis say little."]}, "run_times": {"this_property": ["Our DFT code, r²SCAN single point with electric field gradients (12 atoms, 336 k-points): 51 s on 16 vCPUs (Intel Xeon).", "Our DFT code, r²SCAN single point with electric field gradients on a coarser k-mesh as a check (12 atoms, 150 k-points): 1.9 min on 4 vCPUs (Intel Xeon).", "Our DFT code, r²SCAN single point (12 atoms, 150 k-points): 34 s on 16 vCPUs (AMD EPYC).", "Together these used 30 vCPU-minutes."]}}